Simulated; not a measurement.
{"formula": "InTe", "space_group": "R3m", "property": "shifts of the vibrations at Γ with pressure", "method": {"name": "harmonic modes at Γ, from force constants by displacements in r²SCAN+rVV10, in cells with 2% less and more volume, with the shape and atoms relaxed", "program": "The DFT code, with our own scripts for the modes and their slopes", "known_error": "In our tests on 14 insulators without moments, half of 62 measured slopes, all under 10 cm⁻¹ per GPa, were met within 0.4, and nine in ten within 1.1."}, "notes": ["A Grüneisen parameter is −d ln ν/d ln V, and a slope is that times the frequency over the bulk modulus, both at zero pressure and 0 K.", "Under 50 cm⁻¹ neither a Grüneisen parameter nor a slope counts as a value, since a small error in the forces can change them much.", "In our tests, two codes' Grüneisen parameters differed by up to 0.15 for lines above 170 cm⁻¹, and mostly by up to 0.4 for those from 90 to 150, and none under 90 was compared. For a line near 90 cm⁻¹ that pressure softens fast, they were −5.9 and −4.4.", "Polar modes are taken at their transverse frequencies.", "The values leave out spin–orbit coupling.", "The remaining notes are on the crystal's structure and ground state.", "Without spin–orbit coupling, a narrow gap in r²SCAN+rVV10 of a compound of Sb, Te, Hg or Tl can be too wide as well as too narrow."], "values": {"highest_mode_slope_cm-1_per_GPa": 5.2, "highest_mode_gruneisen_parameter": 0.53, "least_gruneisen_parameter_of_modes_from_50_cm-1": 0.4, "modes": [{"frequency_cm-1": 34, "symmetry": "E", "allowed_in": "Raman and infrared", "gruneisen_parameter": null, "slope_cm-1_per_GPa": null, "kinetic_energy_and_motion": "In 51%, Te 49%"}, {"frequency_cm-1": 91, "symmetry": "A1", "allowed_in": "Raman and infrared", "gruneisen_parameter": 1.4, "slope_cm-1_per_GPa": 5.9, "kinetic_energy_and_motion": "Te 86%"}, {"frequency_cm-1": 141, "symmetry": "E", "allowed_in": "Raman and infrared", "gruneisen_parameter": 0.6, "slope_cm-1_per_GPa": 4.1, "kinetic_energy_and_motion": "Te 50%, In 50%; stretches In–Te"}, {"frequency_cm-1": 144, "symmetry": "E", "allowed_in": "Raman and infrared", "gruneisen_parameter": 0.6, "slope_cm-1_per_GPa": 4.0, "kinetic_energy_and_motion": "In 52%, Te 48%; stretches In–Te"}, {"frequency_cm-1": 156, "symmetry": "A1", "allowed_in": "Raman and infrared", "gruneisen_parameter": 0.4, "slope_cm-1_per_GPa": 2.7, "kinetic_energy_and_motion": "In 53%, Te 47%"}, {"frequency_cm-1": 206, "symmetry": "A1", "allowed_in": "Raman and infrared", "gruneisen_parameter": 0.53, "slope_cm-1_per_GPa": 5.2, "kinetic_energy_and_motion": "In 86%"}], "bulk_modulus_GPa": 21, "percent_change_of_axes_for_1_percent_of_volume": {"a": 0.19, "c": 0.61}}, "measured": ["Measured on InTe (I4/mcm): bulk modulus 28.7 GPa (high-pressure diffraction)."], "structure": {"cell": {"a": 4.312, "c": 26.659}, "sites": [["In", "3a", 0, 0, 0], ["In", "3a", 0, 0, 0.1042], ["Te", "3a", 0, 0, 0.2816], ["Te", "3a", 0, 0, 0.4894]], "relaxed_in": "r²SCAN+rVV10", "starting_structure": "a calculated one from the Open Quantum Materials Database"}, "ground_state": {"method": "r²SCAN+rVV10", "program": "dft", "energy_above_hull_meV_per_atom": 0, "magnetic_order": "none"}, "notes_on_the_results": {"notes": ["A separate calculation of its harmonic spectrum, by frozen waves, found no imaginary mode at its own wavevectors."]}, "run_times": {"this_property": ["r²SCAN+rVV10 relaxation in a fixed cell, 7 runs (4 atoms, 338 k-points): from 12 s (1 step) to 23 s (4 steps) on 4 vCPUs (AMD EPYC), summing to 2.3 min.", "r²SCAN+rVV10 finite-difference Γ-point phonons with their ground state, 4 runs (4 atoms): from 36 s to 1.9 min (both of those: 1,323 k-points) on 16 vCPUs, summing to 4.9 min.", "Together these used 87 vCPU-minutes."]}}